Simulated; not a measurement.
{"formula": "YRhB4", "space_group": "Pbam", "property": "electric field gradients and quadrupole couplings", "method": {"name": "r²SCAN", "program": "dft", "known_error": "In our tests on 74 crystals, 83 quadrupole couplings of various elements lay typically 10% from the measured ones, and within 25% four times in five, though small ones can be far off."}, "notes": ["The gradients are for atoms at rest. Vzz is the tensor's principal value of largest size. A coupling is the size of eQVzz/h, for the isotope's tabulated quadrupole moment Q (Stone, IAEA, INDC(NDS)-0833, 2021). A site's number counts its element's sites in the structure's order.", "The remaining notes are on the crystal's structure and ground state.", "A real form can lie above another if it is made at high pressure or temperature. DFT can also misrank two forms, as r²SCAN puts rutile above anatase, and hcp Co above bcc."], "caution": "Some of these results are doubtful; see the notes after them.", "structure": {"cell": {"a": 5.954, "b": 11.547, "c": 3.557}, "sites": [["Y", "4g", 0.131, 0.1489, 0], ["Rh", "4g", 0.142, 0.4057, 0], ["B", "4h", 0.0224, 0.6922, 0.5], ["B", "4h", 0.112, 0.5467, 0.5], ["B", "4h", 0.1368, 0.9692, 0.5], ["B", "4h", 0.2109, 0.8132, 0.5]], "relaxed_in": "r²SCAN", "starting_structure": "a calculated one from the Materials Project"}, "values": {"sites": {"Y": {"Vzz_1e21_V_per_m2": -1.18, "asymmetry": 0.65}, "Rh": {"Vzz_1e21_V_per_m2": 2.59, "asymmetry": 0.92}, "B1": {"Vzz_1e21_V_per_m2": 0.84, "asymmetry": 0.47, "Vzz_axis": "along c", "isotope": "11B", "quadrupole_coupling_size_MHz": 0.821, "highest_NQR_line_MHz": 0.425}, "B2": {"Vzz_1e21_V_per_m2": 1.35, "asymmetry": 0.49, "Vzz_axis": "along c", "isotope": "11B", "quadrupole_coupling_size_MHz": 1.32, "highest_NQR_line_MHz": 0.687}, "B3": {"Vzz_1e21_V_per_m2": 0.89, "asymmetry": 0.7, "Vzz_axis": "along c", "isotope": "11B", "quadrupole_coupling_size_MHz": 0.87, "highest_NQR_line_MHz": 0.469}, "B4": {"Vzz_1e21_V_per_m2": 0.67, "asymmetry": 0.79, "Vzz_axis": "along c", "isotope": "11B", "quadrupole_coupling_size_MHz": 0.653, "highest_NQR_line_MHz": 0.359}}}, "ground_state": {"method": "r²SCAN", "program": "dft", "energy_above_hull_meV_per_atom": 7, "magnetic_order": "none"}, "notes_on_the_results": {"notes": ["By Löwdin's projections, B1's p orbital along the axis of Vzz holds 0.85 electrons, and the two across it 0.87 each on average; B2's p orbital along the axis of Vzz holds 0.81 electrons, and the two across it 0.88 each on average; B3's p orbital along the axis of Vzz holds 0.85 electrons, and the two across it 0.87 each on average. These counts move charge from anions to cations, so they compare only between sites with like neighbours, and to about 0.03 electron. In our tests an imbalance of under 0.2 electron followed the gradient poorly.", "At Y and Rh, a coarser mesh of k-points may change the gradient by up to a quarter, or by 0.04 × 10²¹ V/m² where it is small.", "Where the asymmetry is near 1, Vzz's sign and axis say little.", "The remaining notes are on the crystal's structure and ground state.", "The crystal lies 7 meV per atom above another structure of this formula, one built by analogy with a form of YNiB₄, in space group I4/mmm."]}, "run_times": {"this_property": ["r²SCAN single point with electric field gradients, 2 runs (24 atoms): 9 s (360 k-points) and 15 s (728 k-points) on 16 vCPUs (AMD EPYC).", "r²SCAN single point (24 atoms, 360 k-points): 22 s on 16 vCPUs (Intel Xeon).", "Together these used 12 vCPU-minutes."]}}